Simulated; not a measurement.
{"formula": "Sr2Bi2O7", "space_group": "Imma", "property": "point defect", "of": {"defect": "interstitial H"}, "method": {"name": "r²SCAN supercell at one k-point, searched from several starting structures in PBEsol, corrected for its size, and set against HSE06's band edges", "program": "VASP 6.6.1, with our DFT code for the band edges and the permittivity, and pydefect 0.10.1 for the correction", "known_error": "Hydrogen's levels were 0.07 eV from measured ones on average in eight semiconductors; formation energies were 0.5 eV off for Schottky and Frenkel pairs, nearly all in halides, and a like calculation of neutral oxygen vacancies was 0.8 eV off."}, "notes": ["Charges from +1 to −1 were calculated, in a supercell of 88 atoms whose images lie 11.1 Å apart. There, at one mean-value k-point, away from Γ, VASP relaxed ten defect structures with PBEsol, and then, with r²SCAN, the best at each charge that the defect held. A relaxation stops, often at its first step in the second functional, once it is predicted to gain under 4 meV more in the first or 8 meV in the second, and that gain is counted. One that runs out of steps may have up to 50 meV left. The size correction (after Kumagai and Oba) uses a static permittivity of 15 to 24 by axis.", "Only its likeliest places were calculated, so a lower one may have been missed. Only the nearest neighbours are listed, so longer bonds may be left out."], "values": {"host_band_gap_eV": 1.67, "stable_charges": [1, 0], "transition_levels": [{"charges": "+1/0", "above_valence_band_eV": 1.66, "below_conduction_band_eV": 0.01, "kind": "shallow donor"}], "formation_energy_with_fermi_level_at_valence_band_top_eV": {"+1": -1.4, "0": 0.25}, "formation_energy_with_fermi_level_in_mid_gap_eV": -0.57, "growth_for_these_energies": {"chemical_potentials_from_elements_at_0_K_eV": {"H": -1.45}, "in_equilibrium_with": ["solid SrBi₂O₄ from the Materials Project", "solid SrBiO₃ from the Materials Project", "solid Sr(OH)₂ from the Materials Project"]}}, "structure": {"cell": {"a": 7.814, "b": 10.811, "c": 7.892}, "sites": [["Sr", "4a", 0, 0, 0], ["Sr", "4c", 0.25, 0.25, 0.25], ["Bi", "4b", 0, 0, 0.5], ["Bi", "4d", 0.25, 0.25, 0.75], ["O", "4e", 0, 0.25, 0.8526], ["O", "8h", 0, 0.0949, 0.2747], ["O", "16j", 0.2115, 0.1185, 0.5599]], "relaxed_in": "r²SCAN", "starting_structure": "a guess, made by putting other elements into another crystal's structure, and relaxing or resizing it with learned potentials"}, "ground_state": {"method": "r²SCAN", "program": "our DFT code", "energy_above_hull_meV_per_atom": 0, "magnetic_order": "none"}, "notes_on_the_results": {"notes": ["Aligned by the mean electrostatic potential, HSE06's valence-band top lies 0.79 eV below r²SCAN's, and its conduction-band bottom 0.14 eV above r²SCAN's, whose gap is 0.74 eV with the supercell's settings. These values leave out spin–orbit coupling, which widens the ground state's gap by 0.04 eV. Unless it is said below, a deep level stays put while those edges move, so its depth changes by that edge's shift.", "The level (+1/0) is shallow: no deeper state of its electron was found by a search that began in PBEsol, and a hydrogen-like model with a calculated band mass of 0.3 free-electron masses binds it by roughly 0.013 eV.", "At a charge of +1, it has 1 O at 0.99 Å.", "By these energies the crystal can't form from O₂ at 1000 K and 1 bar (−1.10 eV for O), so the growth that needs the least of that gas is taken, whether or not it is the best. From H₂ gas at 1000 K and 1 bar, whatever else that would form, H⁺ costs −2.14 eV with the Fermi level at the valence-band top.", "Steam and hydrogen's other gaseous compounds are counted only as solids at 0 K, so in a crystal that hydrogen reduces easily the true formation energy is higher. With the Fermi level less than 1.40 eV above the valence-band top its energy is below zero, so it would form until it had pushed the Fermi level back.", "The remaining notes are on the crystal's structure and ground state.", "At its size, the gap in r²SCAN is typically 20 to 40% too narrow, by our tests, and can be under half the real one."]}, "run_times": {"this_property": ["Our DFT code, r²SCAN single point (22 atoms, 3×3×3 k-mesh): 12 s on 4 vCPUs (AMD EPYC).", "Our DFT code, HSE06 single point with band energies (22 atoms, 48 k-points, bands at 3 k-points): 16 min on 16 vCPUs (AMD EPYC).", "Our DFT code, r²SCAN single point with band energies (22 atoms, 4×4×4 k-mesh, bands at 4 k-points): 23 s on 4 vCPUs (AMD EPYC).", "Our DFT code, r²SCAN DFPT Γ-point phonons, permittivity and Born charges with their ground state (22 atoms, 4×4×4 k-mesh, further k-points of its own for the field's response): 2.1 min on 16 vCPUs (AMD EPYC).", "pydefect, finite-size charge corrections, 10 runs: 2 to 4 s each on 4 vCPUs (AMD EPYC), summing to 30 s.", "Its runs, timed or not, include those on the perfect crystal, and any on an element, but not those behind its hull of competing phases."]}}